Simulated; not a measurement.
{"series": "Ions by the loss of Me from SnMeFₙ, in the gas", "what_changes": "the number of F ligands, n", "about": "These values are gathered from the members' own records, and the series may have further members that aren't given here. A pair of members is compared in the methods that have both. The methods disagree on it if two put it in opposite orders, each by more than any stated margin, and it's otherwise too close to tell if one is within that margin. Signs are counted likewise. A percentage is null where the mean size is within the margin. Agreement between methods doesn't show that they're right.", "quantities": [{"quantity": "the threshold at 0 K of dissociative attachment, with the electron on what is lost, in eV", "methods_and_checks": ["A threshold is the least energy that an electron has to bring for the parts at rest, with no barrier or resonance calculated, and a negative one means that the step gives out energy. Single points in PySCF, in a triple-zeta basis with diffuse functions (quadruple zeta for CCSD(T)), on ωB97X-D3(BJ) structures, with a shared spin–orbit shift and, unless the value is vertical, zero-point energy. A member may never have been made. Each ion has the lowest form that any start reached. Other isomers weren't searched for, and may lie lower. Thresholds of attachment aren't checked against measurements."], "members": [{"member": "e⁻ + SnMe → Sn + CH3⁻", "note": "One determinant may give only part of the spin–orbit lowering of the free Sn, so thresholds that produce it may be too high.", "ωB97M-V": 2.21, "PBE0-D3(BJ)": 2.3, "r²SCAN-D4": 2.24, "B2GP-PLYP-D3(BJ)": 2.26, "CCSD(T)": 2.16}, {"member": "e⁻ + SnMeF → SnF + CH3⁻", "ωB97M-V": 2.37, "PBE0-D3(BJ)": 2.44, "r²SCAN-D4": 2.36, "B2GP-PLYP-D3(BJ)": 2.42, "CCSD(T)": 2.37}, {"member": "e⁻ + SnMeF2 → SnF2 + CH3⁻", "ωB97M-V": 0.71, "PBE0-D3(BJ)": 0.88, "r²SCAN-D4": 0.88, "B2GP-PLYP-D3(BJ)": 0.72, "CCSD(T)": 0.66}, {"member": "e⁻ + SnMeF3 → SnF3 + CH3⁻", "ωB97M-V": 3.0, "PBE0-D3(BJ)": 3.03, "r²SCAN-D4": 2.88, "B2GP-PLYP-D3(BJ)": 3.07, "CCSD(T)": 3.08}], "agreement": {"margin": 0.05, "all methods": {"on_each_member's_sign": {"agree": 4, "disagree": 0}, "on_each_pair's_order": {"agree": 6, "disagree": 0}}, "PBE0-D3(BJ) against ωB97M-V": {"on_each_member's_sign": {"agree": 4, "disagree": 0}, "on_each_pair's_order": {"agree": 6, "disagree": 0}, "mean_difference": 0.09, "mean_absolute_difference_as_percent_of_the_mean_size": 4.3, "mean_absolute_difference_in_changes_between_members_as_percent_of_their_mean_size": 6.3}, "r²SCAN-D4 against ωB97M-V": {"on_each_member's_sign": {"agree": 4, "disagree": 0}, "on_each_pair's_order": {"agree": 6, "disagree": 0}, "mean_difference": 0.0175, "mean_absolute_difference_as_percent_of_the_mean_size": 4.0, "mean_absolute_difference_in_changes_between_members_as_percent_of_their_mean_size": 12.9}, "B2GP-PLYP-D3(BJ) against ωB97M-V": {"on_each_member's_sign": {"agree": 4, "disagree": 0}, "on_each_pair's_order": {"agree": 6, "disagree": 0}, "mean_difference": 0.045, "mean_absolute_difference_as_percent_of_the_mean_size": 2.2, "mean_absolute_difference_in_changes_between_members_as_percent_of_their_mean_size": 2.6}, "CCSD(T) against ωB97M-V": {"on_each_member's_sign": {"agree": 4, "disagree": 0}, "on_each_pair's_order": {"agree": 6, "disagree": 0}, "mean_difference": -0.005, "mean_absolute_difference_as_percent_of_the_mean_size": 2.2, "mean_absolute_difference_in_changes_between_members_as_percent_of_their_mean_size": 6.3}}}, {"quantity": "the threshold at 0 K of dissociative ionisation, in eV", "methods_and_checks": ["A threshold is the least energy that an electron has to bring for the parts at rest, with no barrier or resonance calculated, and a negative one means that the step gives out energy. Single points in PySCF, in a triple-zeta basis with diffuse functions (quadruple zeta for CCSD(T)), on ωB97X-D3(BJ) structures, with a shared spin–orbit shift and, unless the value is vertical, zero-point energy. A member may never have been made. Each ion has the lowest form that any start reached. Other isomers weren't searched for, and may lie lower. The check that follows covers only the members that are marked as within it. On 16 measured thresholds of dissociative ionisation (of halomethanes, three hydrides and three carbonyls), ωB97M-V is off by a mean of 0.25 eV (2.1%), which passes the limit of 3% that was set beforehand, as do its trends."], "members": [{"member": "e⁻ + SnMe → Sn⁺ + CH3 + 2 e⁻", "ωB97M-V": 9.3, "PBE0-D3(BJ)": 9.38, "r²SCAN-D4": 9.36, "B2GP-PLYP-D3(BJ)": 9.27, "CCSD(T)": 9.35}, {"member": "e⁻ + SnMeF → SnF⁺ + CH3 + 2 e⁻", "ωB97M-V": 9.65, "PBE0-D3(BJ)": 9.65, "r²SCAN-D4": 9.57, "B2GP-PLYP-D3(BJ)": 9.58, "CCSD(T)": 9.66}, {"member": "e⁻ + SnMeF2 → SnF2⁺ + CH3 + 2 e⁻", "ωB97M-V": 11.81, "PBE0-D3(BJ)": 11.76, "r²SCAN-D4": 11.63, "B2GP-PLYP-D3(BJ)": 11.8, "CCSD(T)": 11.87}, {"member": "e⁻ + SnMeF3 → SnF3⁺ + CH3 + 2 e⁻", "ωB97M-V": 13.2, "PBE0-D3(BJ)": 13.12, "r²SCAN-D4": 12.96, "B2GP-PLYP-D3(BJ)": 13.18, "CCSD(T)": 13.22}], "agreement": {"margin": 0.05, "all methods": {"on_each_member's_sign": {"agree": 4, "disagree": 0}, "on_each_pair's_order": {"agree": 6, "disagree": 0}}, "PBE0-D3(BJ) against ωB97M-V": {"on_each_member's_sign": {"agree": 4, "disagree": 0}, "on_each_pair's_order": {"agree": 6, "disagree": 0}, "mean_difference": -0.0125, "mean_absolute_difference_as_percent_of_the_mean_size": 0.5, "mean_absolute_difference_in_changes_between_members_as_percent_of_their_mean_size": 3.8}, "r²SCAN-D4 against ωB97M-V": {"on_each_member's_sign": {"agree": 4, "disagree": 0}, "on_each_pair's_order": {"agree": 6, "disagree": 0}, "mean_difference": -0.11, "mean_absolute_difference_as_percent_of_the_mean_size": 1.3, "mean_absolute_difference_in_changes_between_members_as_percent_of_their_mean_size": 7.2}, "B2GP-PLYP-D3(BJ) against ωB97M-V": {"on_each_member's_sign": {"agree": 4, "disagree": 0}, "on_each_pair's_order": {"agree": 6, "disagree": 0}, "mean_difference": -0.0325, "mean_absolute_difference_as_percent_of_the_mean_size": 0.3, "mean_absolute_difference_in_changes_between_members_as_percent_of_their_mean_size": 1.4}, "CCSD(T) against ωB97M-V": {"on_each_member's_sign": {"agree": 4, "disagree": 0}, "on_each_pair's_order": {"agree": 6, "disagree": 0}, "mean_difference": 0.035, "mean_absolute_difference_as_percent_of_the_mean_size": 0.3, "mean_absolute_difference_in_changes_between_members_as_percent_of_their_mean_size": 1.3}}}, {"quantity": "the threshold at 0 K of dissociative attachment, with the electron on what remains, in eV", "methods_and_checks": ["A threshold is the least energy that an electron has to bring for the parts at rest, with no barrier or resonance calculated, and a negative one means that the step gives out energy. Single points in PySCF, in a triple-zeta basis with diffuse functions (quadruple zeta for CCSD(T)), on ωB97X-D3(BJ) structures, with a shared spin–orbit shift and, unless the value is vertical, zero-point energy. A member may never have been made. Each ion has the lowest form that any start reached. Other isomers weren't searched for, and may lie lower. Thresholds of attachment aren't checked against measurements."], "members": [{"member": "e⁻ + SnMe → Sn⁻ + CH3", "ωB97M-V": 1.15, "PBE0-D3(BJ)": 0.98, "r²SCAN-D4": 0.75, "B2GP-PLYP-D3(BJ)": 1.09, "CCSD(T)": 0.98}, {"member": "e⁻ + SnMeF → SnF⁻ + CH3", "ωB97M-V": 1.37, "PBE0-D3(BJ)": 1.21, "r²SCAN-D4": 1.01, "B2GP-PLYP-D3(BJ)": 1.32, "CCSD(T)": 1.31}, {"member": "e⁻ + SnMeF2 → SnF2⁻ + CH3", "ωB97M-V": -0.31, "PBE0-D3(BJ)": -0.32, "r²SCAN-D4": -0.41, "B2GP-PLYP-D3(BJ)": -0.37, "CCSD(T)": -0.34}, {"member": "e⁻ + SnMeF3 → SnF3⁻ + CH3", "ωB97M-V": -1.09, "PBE0-D3(BJ)": -1.06, "r²SCAN-D4": -1.22, "B2GP-PLYP-D3(BJ)": -1.17, "CCSD(T)": -1.05}], "agreement": {"margin": 0.05, "all methods": {"on_each_member's_sign": {"agree": 4, "disagree": 0}, "on_each_pair's_order": {"agree": 6, "disagree": 0}}, "PBE0-D3(BJ) against ωB97M-V": {"on_each_member's_sign": {"agree": 4, "disagree": 0}, "on_each_pair's_order": {"agree": 6, "disagree": 0}, "mean_difference": -0.0775, "mean_absolute_difference_as_percent_of_the_mean_size": 9.4, "mean_absolute_difference_in_changes_between_members_as_percent_of_their_mean_size": 8.5}, "r²SCAN-D4 against ωB97M-V": {"on_each_member's_sign": {"agree": 4, "disagree": 0}, "on_each_pair's_order": {"agree": 6, "disagree": 0}, "mean_difference": -0.247, "mean_absolute_difference_as_percent_of_the_mean_size": 25.3, "mean_absolute_difference_in_changes_between_members_as_percent_of_their_mean_size": 12.8}, "B2GP-PLYP-D3(BJ) against ωB97M-V": {"on_each_member's_sign": {"agree": 4, "disagree": 0}, "on_each_pair's_order": {"agree": 6, "disagree": 0}, "mean_difference": -0.0625, "mean_absolute_difference_as_percent_of_the_mean_size": 6.4, "mean_absolute_difference_in_changes_between_members_as_percent_of_their_mean_size": 1.0}, "CCSD(T) against ωB97M-V": {"on_each_member's_sign": {"agree": 4, "disagree": 0}, "on_each_pair's_order": {"agree": 6, "disagree": 0}, "mean_difference": -0.055, "mean_absolute_difference_as_percent_of_the_mean_size": 7.7, "mean_absolute_difference_in_changes_between_members_as_percent_of_their_mean_size": 7.5}}}]}